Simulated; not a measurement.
{"formula": "Y3Mn2Co7", "space_group": "R-3m", "property": "Bader charges", "method": {"name": "r²SCAN, with Bader's analysis of the density", "program": "our DFT code", "known_error": "In our tests on over 100 crystals, our DFT code's and VASP's mean charges of an element differed by 0.01 e in the median, and by about 0.3 e at most, in perchlorates, where our DFT code's match a calculation with all the electrons."}, "notes": ["Sites are numbered by element in the order of the structure's list, and are given only where an element's atoms differ by 0.05 e or more.", "A Bader charge is not an oxidation state: in a salt it's usually smaller, and in an alloy it also counts how the atoms share the space.", "Our own script averages the atoms' charges, and gives any maximum of the density on a bond between two like atoms of a non-metal or metalloid to those atoms.", "Electrons between the atoms, as in an electride, count as an atom's unless the density has a maximum there.", "The remaining notes are on the crystal's structure and ground state.", "r²SCAN puts the magnetic metals Cr, Fe and Co too low in energy beside many of their compounds, so one that has been made can seem unstable, most of all where that element is among its competing phases.", "r²SCAN can give a metal moments that are too large, or that the real one lacks, and can choose the wrong order."], "values": {"mean_charges_e": {"Y": 1.53, "Mn": 0.1, "Co": -0.68}, "charges_of_unlike_sites_e": {"Y1": 1.6, "Y2": 1.5}, "mean_basin_volumes_Å3": {"Y": 14.7, "Mn": 13.8, "Co": 15.8}}, "structure": {"cell": {"a": 5.138, "c": 23.871}, "sites": [["Y", "3a", 0, 0, 0], ["Y", "6c", 0, 0, 0.1406], ["Mn", "6c", 0, 0, 0.3326], ["Co", "3b", 0, 0, 0.5], ["Co", "18h", 0.1677, 0.8323, 0.2487]], "relaxed_in": "r²SCAN", "starting_structure": "a calculated one from the Alexandria database"}, "ground_state": {"method": "r²SCAN", "program": "our DFT code", "energy_above_hull_meV_per_atom": 35, "magnetic_order": "ferromagnetic"}, "run_times": {"this_property": ["Our DFT code, r²SCAN single point with Bader charges (12 atoms, 500 k-points, spin-polarised): 38 s on 16 vCPUs (AMD EPYC)."]}}